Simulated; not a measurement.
{"formula": "Ca4IrAu", "space_group": "C2/c", "property": "Mössbauer parameters", "of": {"nucleus": "193Ir"}, "method": {"name": "r²SCAN", "program": "dft", "known_error": "These runs use's own PAW data, which differ from the ground state's."}, "notes": ["Spin–orbit coupling is left out, which can move the gradients at and beside Ir and Au. In our tests it moved some heavy elements' by next to nothing, and Bi's in Bi₂Se₃ by over half."], "values": {"sites": {"Ir": {"isomer_shift_mm_per_s": 1.77, "quadrupole_splitting_mm_per_s": -4.75, "Vzz_1e21_V_per_m2": -30.7, "asymmetry": 0.15, "Vzz_axis": "along c (towards a neighbouring Ir)"}}}, "structure": {"cell": {"a": 9.244, "b": 13.486, "c": 6.399, "beta": 122.38}, "sites": [["Ca", "8f", 0.119, 0.1716, 0.0885], ["Ca", "8f", 0.2073, 0.4398, 0.2781], ["Ir", "4e", 0, 0.0014, 0.25], ["Au", "4e", 0, 0.6372, 0.25]], "relaxed_in": "r²SCAN", "starting_structure": "a calculated one from the Alexandria database"}, "ground_state": {"method": "r²SCAN", "program": "dft", "energy_above_hull_meV_per_atom": 0, "magnetic_order": "none"}, "notes_on_the_results": {"notes": ["The parameters are for atoms at rest. Velocities are for the γ ray of 73 keV. The splitting has the sign of eQVzz, for the ground level's tabulated quadrupole moment Q of +751 mb (Stone, IAEA, INDC(NDS)-0833, 2021).", "By Löwdin's projections in the DFT code, Ir's d orbitals hold 8.35 electrons, and dxy + dx²−y² − (dxz + dyz)/2 − dz² is +0.13, with z along the axis of Vzz. These counts move charge from anions to cations, so they compare only between sites with like neighbours, and to about 0.03 electron. A positive imbalance makes Vzz more positive, but uneven p orbitals, which aren't counted, often outweigh it.", "The isomer shift is against Ir metal, from the density at the nucleus by a straight line that is fitted to the measured shifts of 7 sites. So few sites make the known error itself unsure, and five of them are complex ions, which we calculated in salts of our own choice."]}, "run_times": {"this_property": ["r²SCAN single point with electric field gradients (12 atoms, 576 k-points): 4.3 min on 4 vCPUs (Intel Xeon).", "r²SCAN single point with electric field gradients on a coarser k-mesh as a check (12 atoms, 288 k-points): 23 s on 4 vCPUs (AMD EPYC).", "r²SCAN single point (12 atoms, 288 k-points): 21 s on 16 vCPUs (AMD EPYC).", "Together these used 25 vCPU-minutes."]}}